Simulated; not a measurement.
{"formula": "C10H4ClNO2S2", "space_group": "Pnma", "property": "orbital make-up of the electronic states", "method": {"name": "r²SCAN+rVV10, with Löwdin's projections of the states", "program": "our DFT code", "known_error": "In our tests on 61 crystals, our DFT code and VASP agreed within 0.05 eV on a centre and 1 point on a share nine times in ten, but another choice of orbitals often changes a share by 10 to 60% of itself, and typically moves a centre by 0.1 eV, or by 0.3 for an early metal's d and 0.7 for a metal's p."}, "notes": ["Our DFT code projects the states on free atoms' orbitals, made orthogonal by Löwdin's method, and our own script averages over energy, so counts and shares are approximate.", "A shell's centre is the mean energy of the middle 80% of its filled states, over all its element's atoms, and its marks are the means around their 10% and 90% points. Its count includes its share of the bonds, so a formally empty shell has one too.", "What a shell has below the lowest energy that is counted, as in the 2s bands of N, O and F, is left out, so its count can be short.", "Energies are from the valence-band top, and states are counted down to −12 eV. A shell may have gaps between its marks, so its centre is a mean and needn't be a level. Weight in a distant band can pull a mark far out, and the centre too.", "The shares of the highest filled and the lowest empty state are means over any states that are degenerate with them. Those within 0.3 eV can differ, since a flatter band nearby can outweigh that state.", "The rest of the states lies in shells that aren't named, such as most elements' outer s, or in no orbital, as between the atoms."], "caution": "The crystal's structure or ground state is in some doubt; see the notes after the results.", "structure": {"cell": {"a": 19.712, "b": 5.749, "c": 8.286}, "sites": [["C", "4c", 0.0074, 0.25, 0.0596], ["C", "4c", 0.0111, 0.25, 0.3962], ["C", "4c", 0.0692, 0.25, 0.1405], ["C", "4c", 0.0708, 0.25, 0.3083], ["C", "4c", 0.3174, 0.25, 0.1714], ["C", "4c", 0.3202, 0.25, 0.3488], ["C", "4c", 0.3819, 0.25, 0.4358], ["C", "4c", 0.3865, 0.25, 0.0851], ["C", "4c", 0.4469, 0.25, 0.3532], ["C", "4c", 0.4487, 0.25, 0.1832], ["H", "4c", 0.0059, 0.25, 0.9289], ["H", "4c", 0.012, 0.25, 0.527], ["H", "4c", 0.1158, 0.25, 0.0711], ["H", "4c", 0.1186, 0.25, 0.3724], ["O", "4c", 0.2644, 0.25, 0.0966], ["O", "4c", 0.3869, 0.25, 0.9383], ["N", "4c", 0.3772, 0.25, 0.5953], ["S", "4c", 0.2491, 0.25, 0.4589], ["S", "4c", 0.3028, 0.25, 0.6713], ["Cl", "4c", 0.148, 0.25, 0.7265]], "relaxed_in": "r²SCAN+rVV10", "starting_structure": "a measured one from the Crystallography Open Database"}, "values": {"filled_shells": {"C 2p": {"electrons_per_atom": 2.6, "centre_eV": -4.94, "lower_mark_eV": -9.7, "upper_mark_eV": -0.8}, "H 1s": {"electrons_per_atom": 0.7, "centre_eV": -5.25, "lower_mark_eV": -9.4, "upper_mark_eV": -2.8}, "O 2p": {"electrons_per_atom": 4.5, "centre_eV": -3.59, "lower_mark_eV": -6.7, "upper_mark_eV": -0.4}, "N 2p": {"electrons_per_atom": 3.3, "centre_eV": -4.03, "lower_mark_eV": -8.4, "upper_mark_eV": -1.5}, "S 3p": {"electrons_per_atom": 3.4, "centre_eV": -4.26, "lower_mark_eV": -8.2, "upper_mark_eV": -1.6}, "Cl 3p": {"electrons_per_atom": 5.6, "centre_eV": -0.8, "lower_mark_eV": -1.5, "upper_mark_eV": -0.4}}, "shares_within_0.3_eV_of_the_valence_band_top_percent": {"C 2p": 45, "O 2p": 29, "Cl 3p": 14, "S 3p": 6, "N 2p": 2, "the rest": 4}, "shares_within_0.3_eV_of_the_conduction_band_bottom_percent": {"S 3p": 36, "C 2p": 31, "O 2p": 19, "N 2p": 7, "Cl 3p": 4, "the rest": 3}, "shares_of_the_highest_filled_state_percent": {"C 2p": 78, "S 3p": 11, "N 2p": 7, "Cl 3p": 2, "O 2p": 1, "the rest": 1}, "shares_of_the_lowest_empty_state_percent": {"S 3p": 36, "C 2p": 33, "O 2p": 21, "N 2p": 6, "Cl 3p": 1, "the rest": 3}}, "ground_state": {"method": "r²SCAN+rVV10", "program": "our DFT code", "energy_above_hull_meV_per_atom": 330, "magnetic_order": "none"}, "notes_on_the_results": {"notes": ["The remaining notes are on the crystal's structure and ground state.", "In our tests on crystals of molecules, so narrow a gap in r²SCAN+rVV10 was typically 25 to 40% narrower than HSE06's, which may itself be too narrow."]}, "run_times": {"this_property": ["Our DFT code, r²SCAN+rVV10 single point with density of states (80 atoms, 45 k-points, 210-point k-mesh for the density of states): 7.7 min on 16 vCPUs (Intel Xeon)."]}}